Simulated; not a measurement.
{"step": "AlH(CH3)* → Al(CH3)* + H*", "face": "NiAl(100)", "about": "Part of a network of reactions for the thermal atomic layer deposition of NiAl on itself. The slab was cut from the crystal at rev-vdW-DF2's lattice (a = 2.881 Å), and is 8.6 Å thick, with its lowest 57% of atoms held and Al outermost. In rev-vdW-DF2 its surface energy is 26% above that of the lowest face that was tried, (110), at chemical potentials midway between those of the film's equilibria with its two neighbouring solids. In rev-vdW-DF2's tests of this slab with Cl, CO and an adatom, a finer k-mesh than the energies' moved an energy of adsorption by up to 0.02 eV (1.4%), a wider cell (where the site was the same) by 0.007 eV (0.4%), and more held layers by 0.03 eV (1.9%), where the percentages are of those energies' mean size.", "method": "Plane-wave PAW DFT in our DFT code. rev-vdW-DF2 made the structures and vibrations, from starts that learned potentials proposed, and r²SCAN+rVV10, optB88-vdW and RPBE are single points on those structures. optB88-vdW is close kin to rev-vdW-DF2, so their agreement shows little, and RPBE has no dispersion, so it binds large fragments too weakly. A star marks what is adsorbed. Each fragment is alone in its cell on a clean face, where a film that grows is crowded and rough. Energies are electronic, with no zero-point energy unless they say so. The slab is Al48Ni36, with its lowest 48 atoms held, in a cell of 1.00 nm² by 27.5 Å, with a dipole correction. Its k-mesh is 2×2 shifted for structures and 3×3 shifted for energies, which are extrapolated from a Gaussian smearing of 0.2 eV. Each energy had a search for lower electronic states. rev-vdW-DF2's also tested for a magnet, and the other methods have spin only where it found one. Wavenumbers are with the slab held still, so by the reduced mass the stretch of a bond to one of its atoms is too low, by up to about half where that atom is much the lighter. Reactants and products are each at their lowest found, and apart, from runs that aren't among those timed here. Atoms count as bonded within 1.22 times the sum of their covalent radii plus 0.1 Å, and hollows of different stacking aren't told apart.", "search": "The learned potential PET-MAD began 18 scans and 40 guesses with the bonds half made, and refined the lowest, which it also tried at 24 other places. Another learned potential climbed from 32 copies of the lowest tops. DFT tried 2 of the lowest paths, and a lower one may exist. Moves between sites and conformers are taken to be faster than the step. One calculator jumped between all these structures, which is the likely cause of any warning on its trajectory's energy.", "known_errors": ["Against 15 barriers of small molecules on Ru, Rh, Ir and NiAl, derived from measurements (three are those of functionals that match molecular beams, one of them RPBE), the mean absolute error was 0.41 eV (46% of the mean size) in rev-vdW-DF2, 0.50 (55%) in r²SCAN+rVV10, 0.35 (39%) in optB88-vdW and 0.16 (18%) in RPBE. On average rev-vdW-DF2 put the 7 from the gas 0.56 eV (77%) too low, the 5 splittings on the surface 0.29 eV (31%) too low and the 3 recombinations 0.28 eV (22%) too high. In rev-vdW-DF2, 29 differences between them of over 0.2 eV (0.87 on average) were 58% off, and 86% had the right sign. So rev-vdW-DF2 missed our pass mark (0.2 eV and 25%, with differences under 50% off and 85% right in sign). RPBE met it. Trends between faces are barely tested. No measured case had a halogen, a precursor or a large ligand, or was on Mo or a silicide.", "In all 26 whole reactions that were checked against tabulated enthalpies (of metal halides, carbonyls and RuO₄), all four methods put the way from the gaseous precursor to the film too far uphill, by a mean 1.6 to 1.9 eV a molecule (47% to 57% of the mean size). Their spread doesn't show this error, and how it's shared among the steps is unknown.", "A random 162 steps were searched again on PET-MAD alone, about three times as hard and from another seed. In rev-vdW-DF2 its top was over 0.1 eV lower (about 14% of a typical barrier) in 24, and that much higher in 11. Only 10 of the lower ones were converged saddles that lead to the products, and those were at most 0.5 eV lower.", "As a test of the program alone, VASP made r²SCAN+rVV10 single points on the same structures for 1099 steps of smaller fragments without spin. Its barriers differed from our DFT code's by a mean 0.004 eV (0.6% of their mean size), and by at most 0.03."], "outcome": "The top is a saddle that was converged on DFT's forces, with a negative curvature along its mode. DFT relaxations from its two sides gave the structures before and after it. Those could stop at 0.05 eV/Å, so either may be a shelf and no true minimum.", "top_above_the_reactants_eV": {"rev-vdW-DF2": 0.37, "r²SCAN+rVV10": 0.46, "optB88-vdW": 0.37, "RPBE": 0.35, "range": "0.11 eV, 28% of their mean size (0.09 eV without RPBE)"}, "reaction_energy_eV": {"rev-vdW-DF2": -0.27, "r²SCAN+rVV10": -0.23, "optB88-vdW": -0.31, "RPBE": -0.34, "range": "0.11 eV, 38% of their mean size (0.08 eV without RPBE)", "signs": "agree"}, "rates": {"about": "By transition-state theory, at kT/h over the highest in free energy of the top and the two sides, with no tunnelling, diffusion or count of equivalent paths. Where two fragments meet, a constant is per site, and is to be multiplied by both coverages. The adsorbate's atoms vibrate harmonically on a rigid slab, with imaginary modes and those under 50 cm⁻¹ raised to that, which understates the entropy of what is loosely bound.", "°C": [200, 300, 400], "forward": {"rev-vdW-DF2_zero_point_change_to_the_top_eV": -0.06, "rev-vdW-DF2_prefactor_over_the_top_at_300_°C_per_s": "1.1e+13", "log10_rate_constant_per_s": {"rev-vdW-DF2": [9.7, 10.3, 10.8], "r²SCAN+rVV10": [8.7, 9.5, 10.1], "optB88-vdW": [9.7, 10.3, 10.8], "RPBE": [9.9, 10.5, 10.9], "range": [1.2, 1.0, 0.8], "range_without_RPBE": [1.0, 0.8, 0.7]}}, "backward": {"rev-vdW-DF2_zero_point_change_to_the_top_eV": -0.04, "rev-vdW-DF2_prefactor_over_the_top_at_300_°C_per_s": "7.0e+12", "log10_rate_constant_per_s": {"rev-vdW-DF2": [6.4, 7.6, 8.4], "r²SCAN+rVV10": [5.9, 7.1, 8.0], "optB88-vdW": [6.0, 7.3, 8.1], "RPBE": [5.9, 7.2, 8.0], "range": [0.5, 0.5, 0.4], "range_without_RPBE": [0.5, 0.5, 0.4]}}}, "in_rev-vdW-DF2": {"apart": {"AlH(CH3)*": "Al to 4 Al; H to 1 Al", "Al(CH3)*": "Al to 4 Al", "H*": "H to 1 Al"}, "along_the_path": {"before": {"eV_against_the_top_on_the_structures_mesh": -0.38, "parting_Al1–H6_Å": 1.8, "bonded": "Al to 4 Al; H to 1 Al"}, "top": {"eV_against_the_top_on_the_structures_mesh": 0.0, "parting_Al1–H6_Å": 2.79, "bonded": "Al to 4 Al; H to 1 Al"}, "after": {"eV_against_the_top_on_the_structures_mesh": -0.55, "parting_Al1–H6_Å": 4.49, "bonded": "Al to 4 Al; H to 1 Al"}}, "at_the_top": {"bonds_to_the_slab_Å": {"Al1–Al(s)": [2.67, 2.69, 2.7, 2.81], "H6–Al(s)": [1.67]}, "own_bonds_Å": {"Al1–C2": 1.97, "C2–H3": 1.1, "C2–H4": 1.1, "C2–H5": 1.1}, "bader_charge_e": -0.51, "bader_charges_e": {"Al1": 0.9, "C2": -0.71, "H3": 0.0, "H4": 0.01, "H5": 0.0, "H6": -0.71}, "work_function_eV": {"clean": 4.22, "with_it": 4.4}, "largest_move_of_a_slab_atom_Å": 0.2, "wavenumbers_cm-1": "494i 18 77 85 150 156 200 481 616 631 636 1154 1397 1398 1514 2937 3017 3020", "structure_Å": "Al1 0.00 0.00 1.92; C2 -0.25 -0.05 3.88; H3 0.40 -0.82 4.33; H4 -1.29 -0.30 4.12; H5 0.00 0.92 4.33; H6 -2.54 -1.06 1.49; Al(s) -0.48 1.94 0.11; Al(s) 1.87 0.42 0.07; Al(s) -2.06 -0.38 0.05; Al(s) 0.32 -1.92 0.07"}}, "run_times": ["a search for a fragment's poses with the learned potential PET-MAD (90 atoms): 157 s on 16 vCPUs (Intel Xeon).", "a search for a step's saddles with the learned potential PET-MAD (90 atoms): 1,559 s on 16 vCPUs (Intel Xeon).", "rev-vdW-DF2 search for a saddle and its ends in our DFT code, with the learned potential PET-MAD choosing the steps (90 atoms): 461 s on 16 vCPUs (AMD EPYC).", "rev-vdW-DF2 relaxation of a slab in our DFT code (84 atoms): 53 s on 16 vCPUs (Intel Xeon).", "rev-vdW-DF2 single point on a slab in our DFT code, with a search for lower electronic states, 3 runs (84 to 90 atoms): 37 to 327 s each on 16 vCPUs (AMD EPYC, Intel Xeon).", "r²SCAN+rVV10 single point on a slab in our DFT code, with a search for lower electronic states, 2 runs (84 to 90 atoms): 130 to 143 s each on 16 vCPUs (AMD EPYC).", "optB88-vdW single point on a slab in our DFT code, with a search for lower electronic states, 2 runs (84 to 90 atoms): 73 to 77 s each on 16 vCPUs (Intel Xeon).", "RPBE single point on a slab in our DFT code, with a search for lower electronic states, 2 runs (84 to 90 atoms): 44 to 87 s each on 16 vCPUs (Intel Xeon).", "searches for saddles and their ends with a learned potential, and not DFT (90 atoms): 15 s on one shared H100.", "rev-vdW-DF2 force constants of an adsorbate by finite differences in our DFT code (90 atoms): 460 s on 16 vCPUs (AMD EPYC)."]}